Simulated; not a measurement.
{"formula": "Ba2MnPdO6", "space_group": "R-3m", "property": "phonon spectrum", "method": {"name": "harmonic phonons by finite displacements in r²SCAN+U", "program": "Our DFT code for the forces and phonopy 4.13 for the interpolation, with our own scripts for the force constants and sums", "known_error": "In our tests of r²SCAN, 11 of 136 crystals with a measured structure had an imaginary mode, and in 7 crystals whose lowest mode was at 20i to 73i cm⁻¹, VASP's lay within 9 cm⁻¹ of it."}, "notes": ["The force constants are from frozen waves at 6 distinct wavevectors, on a superlattice that is at least 11 Å across.", "Its magnetic state has less symmetry than its space group, as has any distortion that comes with it, which can split modes, and where it makes two kinds of one named point, the softer is listed.", "The LO–TO splitting is from Born charges and ε∞ found by perturbation theory in our DFT code with PBEsol+U, on the crystal as relaxed in PBEsol+U, with a U of 3.9 eV on Mn, so the longitudinal modes and the highest frequency are less sure than the rest.", "The zone's boundary is listed only where a wave doubles the cell.", "The dispersion's lines are in the reciprocal axes of the conventional cell, and run from Γ up to the wave that doubles the primitive cell. A point with * is interpolated, which is least sure for the lowest branches, and can make a real mode imaginary. At ζ = 0 the longitudinal modes have their shift for that direction. The moments make some equivalent directions unlike. Each line is only one of those, and its indices don't say which.", "A negative frequency is an imaginary one.", "Wavevectors q are in the reciprocal axes of the conventional cell.", "The remaining notes are on the crystal's structure and ground state.", "In our tests on oxides, the gap in r²SCAN with a U missed measured ones by 0.5 eV on average, and was about as often too wide as too narrow.", "r²SCAN+U can choose the wrong magnetic order, or give one to a crystal that really has none."], "caution": "Some of these results are doubtful; see the notes after them.", "structure": {"cell": {"a": 5.717, "c": 28.336}, "sites": [["Ba", "6c", 0, 0, 0.1227], ["Ba", "6c", 0, 0, 0.2902], ["Mn", "3a", 0, 0, 0], ["Mn", "3b", 0, 0, 0.5], ["Pd", "6c", 0, 0, 0.4099], ["O", "18h", 0.149, 0.851, 0.4574], ["O", "18h", 0.1569, 0.8431, 0.04]], "relaxed_in": "r²SCAN+U (U = 1.7 eV on Mn)", "starting_structure": "a calculated one from the Alexandria database"}, "values": {"has_imaginary_modes": true, "most_imaginary_frequency_cm-1": -109, "most_imaginary_at": "Γ", "highest_frequency_cm-1": 688, "optical_frequencies_at_gamma_cm-1": [-109, -49, -46, 91, 93, 93, 94, 100, 101, 103, 109, 119, 119, 135, 135, 139, 150, 152, 170, 171, 174, 174, 194, 195, 222, 228, 240, 265, 266, 269, 272, 296, 296, 326, 370, 370, 384, 388, 389, 426, 426, 435, 436, 456, 528, 528, 538, 538, 543, 569, 570, 574, 575, 608, 624, 635, 686], "frequencies_at_zone_boundary_cm-1": {"q = (0, 0, 3/2)": [-107, -54, -50, 39, 39, 60, 60, 73, 85, 98, 99, 106, 106, 115, 115, 134, 134, 136, 136, 155, 155, 158, 160, 179, 192, 194, 231, 235, 235, 251, 254, 255, 270, 271, 272, 325, 357, 376, 376, 380, 391, 391, 430, 430, 434, 435, 502, 502, 545, 562, 562, 564, 564, 564, 574, 574, 622, 632, 649, 686], "q = (1/2, 0, 1/2)": [-54, 56, 73, 74, 84, 87, 87, 91, 95, 97, 102, 103, 110, 119, 123, 135, 145, 155, 156, 161, 166, 186, 190, 206, 218, 221, 232, 237, 244, 247, 253, 272, 286, 289, 295, 316, 340, 369, 373, 391, 406, 414, 423, 432, 433, 444, 464, 500, 516, 530, 562, 562, 568, 575, 580, 586, 606, 611, 634, 688], "q = (0, 1/2, 1)": [-53, 57, 66, 80, 80, 84, 87, 94, 96, 99, 104, 108, 109, 119, 120, 137, 140, 143, 158, 172, 172, 182, 192, 203, 203, 231, 231, 234, 237, 240, 256, 277, 278, 294, 297, 320, 326, 370, 373, 388, 399, 405, 419, 420, 434, 445, 446, 521, 528, 535, 551, 562, 569, 575, 582, 586, 605, 611, 633, 686]}, "dispersion_cm-1": {"(ζ, 0, 0)": {"ζ = 0": [-109, -49, -45, 0, 0, 0, 91, 93, 94, 97, 100, 101, 103, 109, 119, 119, 135, 139, 141, 152, 170, 171, 171, 174, 178, 194, 222, 228, 240, 258, 265, 266, 269, 272, 296, 315, 326, 369, 370, 385, 389, 389, 426, 432, 435, 436, 456, 528, 538, 538, 543, 562, 569, 574, 575, 593, 608, 624, 635, 686], "ζ = 3/4*": [-71, -45, 55, 59, 64, 76, 78, 83, 92, 98, 101, 108, 110, 111, 114, 127, 136, 151, 154, 158, 161, 167, 183, 198, 200, 213, 226, 232, 238, 253, 255, 270, 279, 283, 294, 320, 322, 374, 377, 390, 391, 400, 427, 432, 434, 440, 471, 501, 529, 544, 558, 562, 566, 574, 576, 596, 607, 620, 637, 687], "ζ = 3/2": [-46, 59, 65, 80, 80, 84, 87, 94, 97, 99, 104, 108, 108, 119, 120, 136, 140, 143, 157, 171, 172, 182, 191, 201, 203, 231, 232, 234, 237, 240, 256, 277, 277, 294, 297, 319, 326, 370, 373, 388, 399, 405, 419, 420, 434, 445, 446, 521, 527, 535, 551, 563, 569, 576, 582, 586, 605, 611, 634, 686]}, "(ζ, ζ, 0)": {"ζ = 0": [-109, -49, -45, 0, 0, 0, 91, 93, 94, 97, 100, 101, 103, 109, 119, 119, 135, 139, 142, 150, 170, 171, 172, 174, 179, 195, 222, 228, 240, 255, 265, 266, 270, 272, 296, 316, 326, 369, 370, 385, 388, 389, 426, 433, 435, 436, 456, 528, 538, 538, 543, 564, 569, 574, 575, 591, 609, 624, 637, 686], "ζ = 1/3*": [54, 59, 65, 75, 80, 83, 86, 95, 99, 100, 105, 106, 108, 120, 125, 127, 145, 157, 168, 178, 178, 179, 197, 202, 210, 211, 231, 241, 244, 254, 262, 268, 286, 289, 292, 325, 328, 370, 383, 384, 403, 408, 427, 430, 435, 438, 441, 516, 524, 533, 551, 552, 564, 575, 585, 595, 596, 613, 636, 686], "ζ = 1/2": [-46, 59, 65, 80, 80, 84, 87, 94, 97, 99, 104, 108, 108, 119, 120, 136, 140, 143, 157, 171, 172, 182, 191, 201, 203, 231, 232, 234, 237, 240, 256, 277, 277, 294, 297, 319, 326, 370, 373, 388, 399, 405, 419, 420, 434, 445, 446, 521, 527, 535, 551, 563, 569, 576, 582, 586, 605, 611, 634, 686]}, "(0, 0, ζ)": {"ζ = 0": [-109, -49, -45, 0, 0, 0, 91, 93, 93, 98, 100, 101, 103, 119, 119, 120, 135, 135, 139, 150, 152, 170, 171, 174, 174, 194, 195, 228, 236, 240, 265, 266, 272, 295, 296, 315, 326, 369, 370, 388, 388, 393, 426, 426, 435, 436, 526, 528, 538, 538, 543, 547, 570, 570, 574, 575, 615, 624, 635, 686], "ζ = 3/4*": [-108, -52, -49, 24, 24, 50, 78, 79, 88, 98, 101, 104, 104, 117, 117, 125, 135, 135, 137, 153, 154, 159, 160, 188, 189, 204, 209, 210, 229, 250, 264, 265, 271, 284, 284, 325, 335, 373, 373, 389, 390, 390, 427, 427, 435, 436, 511, 512, 544, 551, 552, 556, 568, 568, 574, 575, 620, 626, 641, 688], "ζ = 3/2": [-107, -54, -50, 39, 39, 60, 60, 73, 85, 98, 99, 106, 106, 115, 115, 134, 134, 136, 136, 155, 155, 158, 160, 179, 192, 194, 231, 235, 235, 251, 254, 255, 270, 271, 272, 325, 357, 376, 376, 380, 391, 391, 430, 430, 434, 435, 502, 502, 545, 562, 562, 564, 564, 564, 574, 574, 622, 632, 649, 686]}}, "density_of_states": {"bin_width_cm-1": 40, "percent_of_modes": [1, 6, 16, 8, 8, 7, 7, 5, 2, 6, 8, 2, 2, 5, 8, 5, 0, 2], "percent_imaginary": 2.3}, "mean_frequency_cm-1": null, "zero_point_energy_meV_per_atom": null, "vibrational_entropy_J_per_K_mol_atoms": null, "isochoric_heat_capacity_J_per_K_mol_atoms": null}, "ground_state": {"method": "r²SCAN+U", "program": "our DFT code", "energy_above_hull_meV_per_atom": 52, "magnetic_order": "antiferromagnetic", "kind_of_order_is_decided_in_this_method": false}, "notes_on_the_results": {"notes": ["There are imaginary modes at 6 of the 6 wavevectors that were calculated. The lowest calculated mode is 109i cm⁻¹ at Γ. It has 100% of its kinetic energy on O, and moves the atoms mostly perpendicular to c. O moves furthest. So the crystal would distort at 0 K, unless zero-point motion prevents it. Heat can make such a structure stable, which harmonic phonons can't show.", "The optical frequencies at Γ are without the shift of the longitudinal modes, which takes none above the highest.", "The sums over the modes don't count as values, since they need every mode to be real. With every imaginary mode, which is 2.3% of all, taken as a real one of the same size, the sums over the zone give a mean frequency of 297 cm⁻¹, a zero-point energy of 55.3 meV per atom, and at 298 K an entropy of 24.7 and a heat capacity of 20.4 J/(K·mol of atoms). The lowest gap in the spectrum runs from 357 to 369 cm⁻¹.", "The forces are those of its calculated antiferromagnetic order at 0 K.", "The remaining notes are on the crystal's structure and ground state.", "The magnetic order is undecided, since the lowest states are too close to rank with confidence."]}, "run_times": {"this_property": ["Our DFT code, r²SCAN+U single point, 160 runs (spin-polarised): from 83 s (40 atoms, 120 k-points) to 8.9 min (80 atoms, 60 k-points) on 16 vCPUs, summing to 13 h.", "Our DFT code, PBEsol+U single point, 6 runs (40 atoms, 16 k-points, spin-polarised): 21 to 66 s each on 4 vCPUs, summing to 3.9 min.", "Our DFT code, PBEsol+U single point, 2 runs (40 atoms, spin-polarised): 18 s (80 k-points) and 24 s (96 k-points) on 16 vCPUs (AMD EPYC).", "Our DFT code, PBEsol+U search for the lowest filling of the orbitals (40 atoms, 9 k-points, spin-polarised, light settings): 18 s on 4 vCPUs (AMD EPYC).", "Our DFT code, PBEsol+U relaxation (40 atoms, 32 k-points, spin-polarised, 12 steps): 29 s on 16 vCPUs (AMD EPYC).", "Our DFT code, PBEsol+U single point with band energies, 3 runs (40 atoms, 80 k-points, spin-polarised): from 38 s (bands at 30 k-points) to 67 s (bands at 109 k-points) on 16 vCPUs (AMD EPYC), summing to 2.5 min.", "Our DFT code, PBEsol+U DFPT permittivity and Born charges with their ground state (40 atoms, 80 k-points, further k-points of its own for the field's response, spin-polarised): 9.2 min on 16 vCPUs (Intel Xeon).", "phonopy, phonon spectrum and thermal properties from given force constants (20 atoms): 9 s on 4 vCPUs (AMD EPYC).", "phonopy, phonon density of states from given force constants (20 atoms): 4 s on 4 vCPUs (AMD EPYC).", "phonopy, phonon dispersion from given force constants (20 atoms): 3 s on 4 vCPUs (AMD EPYC).", "Together these used 213 vCPU-hours."]}}